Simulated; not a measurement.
{"formula": "CaO", "space_group": "Fm-3m", "property": "the electronic and static permittivities, Born charges and optical vibrations at Γ", "method": {"name": "the dielectric response, starting from the crystal as relaxed in HSEsol", "program": "our DFT code", "run_in": "HSEsol", "as_run": ["Our DFT code calculated the response to a field and the vibrations at Γ by perturbation theory in HSEsol, for the relaxed crystal."], "by_quantity": ["birefringence: HSEsol, of the electrons alone, at long wavelengths; in size", "refractive index: HSEsol, of the electrons alone, at long wavelengths"], "in_general": "Perturbation theory gives the electronic permittivity and, except in most magnets, the Born charges. Where it can't take the ground state's functional, another stands in. Harmonic vibrations give the ions' part. Against measurements, r²SCAN's electronic permittivity was typically 5% off (HSE06's 2%), at worst 31% high or 66% low, and the top frequency 3%. Across 120 crystals, r²SCAN's static permittivity was typically 4% off below 20, and 21% above. Our DFT code gives the electrons' response and force constants. A repeat uses VASP. Our own scripts take slopes where runs give only forces or Berry phases, impose symmetry and sum rules, find the modes, and apply Gonze and Lee's formulas."}, "notes": ["Our DFT code calculated the response to a field and the vibrations at Γ by perturbation theory in HSEsol, for the relaxed crystal."], "values": {"electronic_permittivity": 3.38, "static_permittivity": 13.4, "refractive_index": 1.839, "birefringence": 0, "lowest_optical_vibration_at_Γ_in_cm⁻¹": 291, "highest_vibration_at_Γ_without_the_longitudinal_shift_in_cm⁻¹": 291, "highest_vibration_at_Γ_with_the_longitudinal_shift_in_cm⁻¹": 580}, "structure": {"cell": {"a": 4.753}, "sites": [["Ca", "4a", 0, 0, 0], ["O", "4b", 0.5, 0.5, 0.5]], "relaxed_in": "HSEsol", "starting_structure": "a measured one from the Crystallography Open Database"}, "notes_on_the_results": {"notes": ["Electronic permittivity ε∞, with the ions held: 3.38. Well below the gap and above the vibrations, the mean gives a refractive index of 1.839.", "Born charges in e, as means over directions: Ca +2.31, O −2.31.", "Static permittivity, with the ions free and the cell held: 13.4. The ions' part comes from the vibration at 291 cm⁻¹, whose kinetic energy is 71% O and 29% Ca.", "Optical vibrations at Γ, without the longitudinal shift, in cm⁻¹: 291* (×3). Those marked * are infrared-active. With the field that a long polar wave brings, the highest frequency in any direction is 580 cm⁻¹."]}, "run_times": {"this_calculation": ["Our DFT code, HSEsol DFPT Γ-point phonons with their ground state (2 atoms, 7×7×7 k-mesh): 12 s on 16 vCPUs (Intel Xeon).", "Our DFT code, HSEsol single point (2 atoms, 5×5×5 k-mesh): 6 s on 16 vCPUs (Intel Xeon).", "Our DFT code, HSEsol DFPT permittivity and Born charges with their ground state (2 atoms, 5×5×5 k-mesh, 6×6×6 k-mesh for the field's response in a reduced basis, 4×4×4 k-mesh for the exact exchange in that response): 14 s on 16 vCPUs (Intel Xeon).", "Together these used 8.5 vCPU-minutes."]}}